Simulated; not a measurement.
{"formula": "Ba2Ag3Zn4Sn", "space_group": "P-4m2", "property": "electric field gradients and quadrupole couplings", "method": {"name": "r²SCAN", "program": "dft", "known_error": "In our tests on 74 crystals, 83 quadrupole couplings of various elements lay typically 10% from the measured ones, and within 25% four times in five, though small ones can be far off."}, "notes": ["The gradients are for atoms at rest. Vzz is the tensor's principal value of largest size. A coupling is the size of eQVzz/h, for the isotope's tabulated quadrupole moment Q (Stone, IAEA, INDC(NDS)-0833, 2021). A site's number counts its element's sites in the structure's order.", "Spin–orbit coupling is left out, which can move the gradients at and beside Sn. In our tests it moved some heavy elements' by next to nothing, and Bi's in Bi₂Se₃ by over half."], "caution": "Some of these results are doubtful; see the notes after them.", "structure": {"cell": {"a": 4.669, "c": 10.89}, "sites": [["Ba", "2g", 0, 0.5, 0.2549], ["Ag", "1a", 0, 0, 0], ["Ag", "2g", 0, 0.5, 0.6175], ["Zn", "1c", 0.5, 0.5, 0.5], ["Zn", "1d", 0, 0, 0.5], ["Zn", "2g", 0, 0.5, 0.8636], ["Sn", "1b", 0.5, 0.5, 0]], "relaxed_in": "r²SCAN", "starting_structure": "a calculated one from the Alexandria database"}, "values": {"sites": {"Ba": {"Vzz_1e21_V_per_m2": null}, "Ag1": {"Vzz_1e21_V_per_m2": 5.51, "asymmetry": 0.0}, "Ag2": {"Vzz_1e21_V_per_m2": -6.47, "asymmetry": 0.17}, "Zn1": {"Vzz_1e21_V_per_m2": 4.86, "asymmetry": 0.0, "Vzz_axis": "along c", "isotope": "67Zn", "quadrupole_coupling_size_MHz": 14.3, "highest_NQR_line_MHz": 4.3}, "Zn2": {"Vzz_1e21_V_per_m2": 3.99, "asymmetry": 0.0, "Vzz_axis": "along c", "isotope": "67Zn", "quadrupole_coupling_size_MHz": 11.8, "highest_NQR_line_MHz": 3.54}, "Zn3": {"Vzz_1e21_V_per_m2": 3.72, "asymmetry": 0.1, "Vzz_axis": "at right angles to c", "isotope": "67Zn", "quadrupole_coupling_size_MHz": 11.0, "highest_NQR_line_MHz": 3.29}, "Sn": {"Vzz_1e21_V_per_m2": -12.7, "asymmetry": 0.0}}}, "ground_state": {"method": "r²SCAN", "program": "dft", "energy_above_hull_meV_per_atom": 87, "magnetic_order": "none"}, "notes_on_the_results": {"notes": ["In 10²¹ V/m², Vzz comes out as −0.17 (asymmetry 0.94) at Ba. That isn't given as a value, since it changes much with the k-points.", "At Ag1, Ag2 and Sn, a coarser mesh of k-points may change the gradient by up to a quarter, or by 0.04 × 10²¹ V/m² where it is small.", "Where the asymmetry is near 1, Vzz's sign and axis say little."]}, "run_times": {"this_property": ["r²SCAN single point with electric field gradients (10 atoms, 1,620 k-points): 32 s on 16 vCPUs (AMD EPYC).", "r²SCAN single point with electric field gradients (10 atoms, 768 k-points): 54 s on 4 vCPUs (AMD EPYC).", "Together these used 12 vCPU-minutes."]}}